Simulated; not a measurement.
{"formula": "PuRh2Au", "space_group": "P4/mmm", "property": "relaxed structure and formation energy", "method": {"name": "r²SCAN", "program": "dft", "known_error": "On compounds of Pa to Cm in our tests, with or without rVV10, it missed over 50 measured formation enthalpies by 0.07 to 0.08 eV per atom and 147 volumes by 2.2% on average."}, "notes": ["A learned potential took the relaxation's first steps, and DFT finished it. No distortion of lower symmetry was looked for, except any that an order of spins or orbitals brings, so the crystal may be unstable against one.", "The values with spin–orbit coupling rest on a further run, with no atom moved and the spins started along c. All the others leave it out. With Pa to Cm we haven't tested the coupling's effect on the formation energy against measurement, and it can differ much between functionals and between programs.", "The hull is built from a list of measured and predicted phases of these elements, in the same method. Most of those were relaxed by a learned potential and then loosely by DFT, which in a few left the potential's cell as it was.", "In our tests the cohesive energies of 22 transition metals missed by 0.4 eV per atom on average, and a compound carries its elements' errors in proportion.", "In our tests the cohesive energies of Th to Cm missed by up to 1 eV per atom.", "The density takes Pu's mass number as 244.", "The states at the Fermi level are averaged over about 0.1 eV.", "Our list of phases has no other structure of this formula, so none was compared.", "A partly filled 5f shell has several states in r²SCAN, and a calculation can end in one that is up to 0.1 eV per atom above the lowest, with another gap and another ranking of the magnetic orders. In our tests, r²SCAN's volumes for metals with moments on plutonium ran from 6% too small to 10% too large.", "The moments on plutonium are the spins alone, without the orbital moment, which opposes the spin and is usually as large or larger. The real moments on plutonium, and their order, may be quite different, and in many such metals they vanish. With five 5f electrons plutonium's real moment is about 1 μB at most, and with six it is zero, so a larger spin here doesn't mean a larger real moment.", "Plutonium has no stable isotope, so this crystal is radioactive.", "DFT can miss strong correlation in the 5f bands of plutonium, so the real states at the Fermi level may be quite different.", "r²SCAN can give a metal moments that are too large, or that the real one lacks, and can choose the wrong order."], "structure": {"cell": {"a": 4.232, "c": 3.867}, "sites": [["Pu", "1a", 0, 0, 0], ["Rh", "2e", 0, 0.5, 0.5], ["Au", "1c", 0.5, 0.5, 0]], "relaxed_in": "r²SCAN", "before_relaxation": {"source": "a calculated one from the Alexandria database", "space_group": "P4/mmm", "cell": {"a": 4.292, "c": 3.818}, "sites": [["Pu", "1a", 0, 0, 0], ["Rh", "2e", 0, 0.5, 0.5], ["Au", "1c", 0.5, 0.5, 0]]}}, "values": {"formation_energy_eV_per_atom": -0.533, "energy_above_hull_meV_per_atom": 0, "cohesive_energy_eV_per_atom": 4.92, "band_gap_eV": 0.0, "states_at_fermi_level_per_eV_per_atom": 0.83, "unenhanced_sommerfeld_coefficient_mJ_per_K2_per_mol_of_atoms": 1.97, "density_g_per_cm3": 15.51, "volume_Å3_per_atom": 17.31, "magnetic_order": "ferromagnetic", "kind_of_order_is_decided_in_this_method": true, "net_moment_μB_per_formula_unit": 3.87, "formation_energy_with_spin_orbit_eV_per_atom": -0.582, "band_gap_with_spin_orbit_eV": 0.0, "states_at_fermi_level_with_spin_orbit_per_eV_per_atom": 0.82, "dimensions_of_bonding": 3, "is_polar": false, "nearest_neighbours_Å": {"Pu–Rh": 2.87, "Rh–Au": 2.87}, "neighbours": {"Pu": "8 Rh at 2.87 Å and 4 Au at 2.99 Å [cuboctahedron]", "Rh": "4 Pu at 2.87 Å, 4 Au at 2.87 Å and 4 Rh at 2.99 Å [cuboctahedron]", "Au": "8 Rh at 2.87 Å and 4 Pu at 2.99 Å [cuboctahedron]"}, "shortest_distances_of_other_pairs_Å": {"Pu–Pu": 3.87, "Au–Au": 3.87}, "lowest_mixture_of_other_formulas": [{"formula": "PuRh3", "space_group": "Pm-3m", "share_of_atoms": 0.667, "formation_energy_eV_per_atom": -0.524}, {"formula": "PuAu3", "space_group": "Pmmn", "share_of_atoms": 0.333, "formation_energy_eV_per_atom": -0.55, "structure_is_by_analogy": true}], "energy_above_that_mixture_meV_per_atom": 0}, "notes_on_the_results": {"notes": ["The formation energy is relative to distorted δ-Pu (not its usual form, antiferromagnetic in r²SCAN, unlike the real metal), fcc Rh and fcc Au.", "The relaxed crystal is itself among the listed phases, one from Alexandria."]}, "run_times": {"relaxation_and_ground_state": ["The learned potential PET-OMat, first guess at the structure, which DFT may not use (4 atoms): 6 s on 4 vCPUs (Intel Xeon).", "r²SCAN single point, 11 runs (spin-polarised): from 15 s (4 atoms, 128 k-points) to 2.7 min (8 atoms, 9×9×9 k-mesh) on 4 vCPUs (Intel Xeon), summing to 8.5 min.", "r²SCAN relaxation (4 atoms, 504 k-points, spin-polarised, 5 steps): 2.0 min on 4 vCPUs (Intel Xeon).", "r²SCAN relaxation, 2 runs (spin-polarised): 66 s (8 atoms, 7×7×7 k-mesh, 5 steps) and 3.0 min (4 atoms, 2,904 k-points, 8 steps) on 16 vCPUs (Intel Xeon).", "r²SCAN single point with band energies (4 atoms, 2,904 k-points, bands at 283 k-points, spin-polarised): 32 s on 16 vCPUs (Intel Xeon).", "r²SCAN single point with density of states (4 atoms, 2,000 k-points, spin-polarised): 2.3 min on 4 vCPUs (Intel Xeon).", "r²SCAN+SOC single point with density of states (4 atoms, 2,000 k-points): 2.7 min on 16 vCPUs (Intel Xeon).", "Together these used 2.8 vCPU-hours."]}}